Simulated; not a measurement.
{"formula": "Cu2PuI8", "space_group": "C2/m", "property": "orbital make-up of the electronic states", "method": {"name": "r²SCAN+U+rVV10 (U = 3 eV on Cu), with Löwdin's projections of the states", "program": "our DFT code", "known_error": "In our tests on eleven compounds of Cr to Ni, VASP's U, which acts on other orbitals than our DFT code's, gave the d states 1 to 9 points more of the valence edge, in one made the lowest empty state another band's, and moved the d states' centre up by up to 0.4 eV and the anion's p down by up to 0.6 in the five where those were compared, while another choice of orbitals often changes a share by 10 to 60% of itself."}, "notes": ["Our DFT code projects the states on free atoms' orbitals, made orthogonal by Löwdin's method, and our own script averages over energy, so counts and shares are approximate.", "A shell's centre is the mean energy of the middle 80% of its filled states, over all its element's atoms, and its marks are the means around their 10% and 90% points. Its count includes its share of the bonds, so a formally empty shell has one too.", "Energies are from the valence-band top, and states are counted down to −12 eV, or −17 for Pu 6d and I 5p. A shell may have gaps between its marks, so its centre is a mean and needn't be a level. Weight in a distant band can pull a mark far out, and the centre too.", "The U lowers the filled states of the shell that it acts on and raises the empty ones, so these figures depend on its size.", "In reality the 5f states of Pu are much changed by spin–orbit coupling and by correlation, which are left out, so their figures are only a rough guide.", "The shares of the highest filled and the lowest empty state are means over any states that are degenerate with them. Those within 0.3 eV can differ, since a flatter band nearby can outweigh that state.", "The rest of the states lies in shells that aren't named, such as most elements' outer s, or in no orbital, as between the atoms. Most metals' empty p shells aren't projected on, so their neighbours' counts and shares take in part of that weight.", "The d shell of Pu is wide enough to take in part of the neighbours' states, so its weight in the filled states can be too high.", "These states are calculated without spin–orbit coupling, which would split I 5p, and could mix or swap the make-up of the band edges.", "The remaining notes are on the crystal's structure and ground state.", "A partly filled 5f shell has several states in r²SCAN, and a calculation can end in one that is up to 0.1 eV per atom above the lowest, with another gap and another ranking of the magnetic orders.", "r²SCAN puts the filled 5f levels of plutonium too high and the empty ones too low, so the real gap may be much wider than r²SCAN's, as it was by 1.5 to 2 eV in our tests of three dioxides.", "The ground state's band edges weren't searched for again with spin–orbit coupling, so its gap with that may be too wide. The ground state's two gaps alone don't show whether spin–orbit coupling has inverted the bands.", "r²SCAN+U+rVV10 can choose the wrong magnetic order, or give one to a crystal that really has none."], "caution": "The crystal's structure or ground state is in some doubt; see the notes after the results.", "structure": {"cell": {"a": 11.656, "b": 11.376, "c": 6.695, "beta": 103.25}, "sites": [["Cu", "4i", 0.185, 0, 0.6817], ["Pu", "2a", 0, 0, 0], ["I", "4i", 0.2322, 0, 0.3247], ["I", "4i", 0.4241, 0, 0.8062], ["I", "8j", 0.1021, 0.1904, 0.7886]], "relaxed_in": "r²SCAN+U+rVV10 (U = 3 eV on Cu)", "starting_structure": "a calculated one from the Alexandria database"}, "values": {"filled_shells": {"Cu 3d": {"electrons_per_atom": 9.8, "centre_eV": -2.39, "lower_mark_eV": -3.3, "upper_mark_eV": -0.8}, "Pu 6d": {"electrons_per_atom": 2.5, "centre_eV": null, "lower_mark_eV": null, "upper_mark_eV": -1.0}, "Pu 5f": {"electrons_per_atom": 5.1, "centre_eV": -1.44, "lower_mark_eV": -2.2, "upper_mark_eV": -0.5}, "I 5p": {"electrons_per_atom": 5.1, "centre_eV": -1.88, "lower_mark_eV": -3.7, "upper_mark_eV": -0.4}}, "shares_within_0.3_eV_of_the_valence_band_top_percent": {"I 5p": 77, "Cu 3d": 14, "Pu 5f": 7, "Pu 6d": 1, "the rest": 1}, "shares_within_0.3_eV_of_the_conduction_band_bottom_percent": {"Pu 5f": 78, "I 5p": 19, "Cu 3d": 1, "the rest": 1}, "shares_of_the_highest_filled_state_percent": {"I 5p": 62, "Pu 5f": 24, "Cu 3d": 12, "the rest": 1}, "shares_of_the_lowest_empty_state_percent": {"Pu 5f": 89, "I 5p": 10, "the rest": 1}}, "ground_state": {"method": "r²SCAN+U+rVV10", "program": "our DFT code", "energy_above_hull_meV_per_atom": 44, "magnetic_order": "antiferromagnetic"}, "notes_on_the_results": {"notes": ["Part of Pu 6d lies far down, among the s bands, which pull its lower mark down to −12.1 eV, and can pull its centre too, which comes out at −3.79 eV, so neither is given as a value.", "The remaining notes are on the crystal's structure and ground state.", "The ground state's moments on plutonium are the spins alone, without the orbital moments that spin–orbit coupling brings. The real moments on plutonium, and their order, may be quite different, or they may vanish."]}, "run_times": {"this_property": ["Our DFT code, r²SCAN+U+rVV10 single point with density of states (22 atoms, 45 k-points, 225-point k-mesh for the density of states, spin-polarised): 4.7 min on 16 vCPUs (Intel Xeon)."]}}